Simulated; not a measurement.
{"formula": "CrFe2Ir", "space_group": "I-4m2", "property": "magnetocrystalline anisotropy and orbital moments", "method": {"name": "r²SCAN with spin–orbit coupling, in the projected form, by second variation, summed by tetrahedra", "program": "dft", "known_error": "On 20 ferromagnetic metals in our tests, given their measured structures and orders, it had the measured easy direction for 16 and the anisotropy constant within a factor of two for 10, but another order can reverse its sign. r²SCAN has no unique form for spins that can tilt. On 60 random magnets with small cells, in the DFT code but with smearing, older PAW data and coarser k-meshes, the spin–orbit part in its multicollinear form, which we trust less, differed from the projected form's by a median of 21%, and had the other sign for 6. In the projected form, second variation came within 10% of self-consistent runs for 56 of the 58 of those that had both."}, "notes": ["With so heavy an element, second variation can be a third off a self-consistent result.", "The anisotropy is for 0 K, and includes the dipolar energy. We haven't tested the orbital moments against measurements.", "The remaining notes are on the crystal's structure and ground state.", "r²SCAN puts the magnetic metals Cr, Fe and Co too low in energy beside many of their compounds, so one that has been made can seem unstable, most of all where that element is among its competing phases.", "r²SCAN can give a metal moments that are too large, or that the real one lacks, and can choose the wrong order."], "values": {"anisotropy_constant_MJ_per_m3": -2.82, "anisotropy_energy_meV_per_magnetic_atom": -0.3, "easy_plane_at_right_angles_to": "c", "direction_is_clear_of_the_k_point_error": true, "field_that_turns_it_out_of_the_plane_T": 9.9, "spin_magnetisation_T": 0.72, "orbital_moments_μB": {"spins along c": {"Cr": 0.003, "Fe1": 0.075, "Fe2": 0.096, "Ir": 0.069}, "spins along a": {"Cr": 0.019, "Fe1": 0.089, "Fe2": 0.069, "Ir": 0.083}}}, "structure": {"cell": {"a": 3.703, "c": 7.572}, "sites": [["Cr", "2a", 0, 0, 0], ["Fe", "2b", 0, 0, 0.5], ["Fe", "2c", 0, 0.5, 0.25], ["Ir", "2d", 0, 0.5, 0.75]], "relaxed_in": "r²SCAN", "starting_structure": "a calculated one from the Alexandria database"}, "ground_state": {"method": "r²SCAN", "program": "dft", "energy_above_hull_meV_per_atom": 62, "magnetic_order": "ferrimagnetic"}, "notes_on_the_results": {"notes": ["In the calculated order, spins are opposed in all of the Cr–Fe1 pairs at 2.62 Å and in all of the Cr–Fe2 pairs at 2.65 Å. An element's sites are numbered as they come in the structure. The real crystal's pattern can be another.", "Spin–orbit coupling is added to the collinear state by second variation. In r²SCAN the spin moments within atomic spheres are Cr −2.80, Fe1 2.99, Fe2 2.96, Ir 0.43 μB. The magnetic atoms are taken to be those of Cr, Fe1 and Fe2.", "The spins lie in the plane at right angles to c. Along c they cost 0.305 meV per magnetic atom more, so K = −2.82 MJ/m³, to within about 0.18 from the k-points and how they are summed.", "In meV per magnetic atom, the energy along a less that along c is made of −0.294 from spin–orbit coupling in second variation with smearing, −0.032 from removing the smearing and +0.021 from the dipolar fields between the atoms (without a sample's shape). Half the change in each element's spin–orbit energy is Cr +0.079, Fe +0.137, Ir −0.510. That splits what two elements cause together equally between them, and would add up to the first part if second order were exact.", "Orbital moments are means over a site's atoms, projected on orthogonalised (Löwdin) atomic orbitals, in second variation, and positive where parallel to the atom's spin.", "As a magnet it has no easy axis, and so no magnetic hardness.", "The dipolar part is summed over the spin density of the run without spin–orbit coupling. It leaves out each atom's field on itself, taking an atom to be all the points that lie nearest to it. With touching spheres as the atoms, it would be +0.020 meV per magnetic atom, in place of +0.021.", "In its projected form, r²SCAN sees the spin density only along the direction that is being tested, so a tilt of the spins away from that direction has no exchange field.", "The finest k-mesh has 23,328 points. The directions' energies are summed on it by tetrahedra, which have no smearing but converge more slowly with the k-mesh. The density, the spin and orbital moments and the elements' shares have a Gaussian smearing of 0.1 eV. The PAW data and the cutoff, of 627 eV, are the defaults of the DFT code."]}, "run_times": {"this_property": ["r²SCAN single point (4 atoms, 864 k-points, spin-polarised): 20 s on 4 vCPUs (Intel Xeon).", "NumPy and SciPy, dipolar sum over the spin density: 2 s on 4 vCPUs (Intel Xeon).", "r²SCAN single point with force-theorem magnetic anisotropy, continued from the converged state, 2 runs (4 atoms, 864 k-points, spin-polarised): 2.7 min (6,912-point k-mesh for the non-self-consistent bands) and 6.3 min (23,328-point k-mesh for the non-self-consistent bands) on 4 vCPUs (Intel Xeon).", "Together these used 38 vCPU-minutes."]}}